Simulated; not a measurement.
{"formula": "RhCuGa2", "space_group": "I-4m2", "property": "relaxed structure and formation energy", "method": {"name": "r²SCAN", "program": "dft", "known_error": "On alloys and other crystals with few anions or none in our tests, it missed measured formation enthalpies by 0.05 eV per atom and volumes by 1.5% on average. Its competing phases and elements may have used any of our builds. Put on one zero, their energies agreed within 0.13 meV per atom in nine of ten, but about one magnetic run in fifty ended in another state."}, "notes": ["A learned potential took the relaxation's first steps, and DFT finished it. No distortion of lower symmetry was looked for, except any that an order of spins or orbitals brings, so the crystal may be unstable against one.", "The hull is built from a list of measured and predicted phases of these elements, in the same method. Most of those were relaxed by a learned potential and then loosely by DFT, which in a few left the potential's cell as it was.", "In our tests the cohesive energies of 22 transition metals missed by 0.4 eV per atom on average, and a compound carries its elements' errors in proportion.", "The states at the Fermi level are averaged over about 0.1 eV.", "A label such as Ga1 counts that element's sites, in the structure's order.", "The formation energy is relative to fcc Rh, fcc Cu and α-Ga.", "Our list of phases has no other structure of this formula, so none was compared."], "structure": {"cell": {"a": 3.617, "c": 8.216}, "sites": [["Rh", "2a", 0, 0, 0], ["Cu", "2c", 0, 0.5, 0.25], ["Ga", "2b", 0, 0, 0.5], ["Ga", "2d", 0, 0.5, 0.75]], "relaxed_in": "r²SCAN", "before_relaxation": {"source": "a calculated one from the Alexandria database", "space_group": "I-4m2", "cell": {"a": 3.66, "c": 8.349}, "sites": [["Rh", "2a", 0, 0, 0], ["Cu", "2c", 0, 0.5, 0.25], ["Ga", "2b", 0, 0, 0.5], ["Ga", "2d", 0, 0.5, 0.75]]}}, "values": {"formation_energy_eV_per_atom": -0.402, "energy_above_hull_meV_per_atom": 55, "cohesive_energy_eV_per_atom": 4.16, "band_gap_eV": 0.0, "states_at_fermi_level_per_eV_per_atom": 0.23, "unenhanced_sommerfeld_coefficient_mJ_per_K2_per_mol_of_atoms": 0.53, "density_g_per_cm3": 9.45, "volume_Å3_per_atom": 13.43, "magnetic_order": "none", "dimensions_of_bonding": 3, "is_polar": false, "nearest_neighbours_Å": {"Cu–Ga": 2.56, "Rh–Ga": 2.56}, "neighbours": {"Rh": "8 Ga (4 at 2.56 and 4 at 2.74 Å) and 4 Cu at 2.74 Å [cuboctahedron]", "Cu": "8 Ga (4 at 2.56 and 4 at 2.74 Å) and 4 Rh at 2.74 Å [cuboctahedron]", "Ga1": "4 Rh at 2.56 Å, 4 Cu at 2.74 Å and 4 Ga at 2.74 Å [cuboctahedron]", "Ga2": "4 Cu at 2.56 Å, 4 Rh at 2.74 Å and 4 Ga at 2.74 Å [cuboctahedron]"}, "shortest_distances_of_other_pairs_Å": {"Rh–Rh": 3.62, "Cu–Cu": 3.62}, "lowest_mixture_of_other_formulas": [{"formula": "Rh3Ga5", "space_group": "P-1", "share_of_atoms": 0.667, "formation_energy_eV_per_atom": -0.633, "structure_is_from": "the Materials Project"}, {"formula": "Cu3Ga", "space_group": "P6_3/mmc", "share_of_atoms": 0.333, "formation_energy_eV_per_atom": -0.105, "structure_is_from": "the Materials Project"}], "energy_above_that_mixture_meV_per_atom": 55}, "notes_on_the_results": {"notes": ["No lower state came from starting with parallel spins."]}, "run_times": {"relaxation_and_ground_state": ["The learned potential PET-MAD, first guess at the structure, which DFT may not use (4 atoms): 11 s on 4 vCPUs (AMD EPYC).", "r²SCAN single point, 4 runs (4 atoms): from 8 s (600 k-points, light settings) to 19 s (600 k-points, spin-polarised, light settings) on 4 vCPUs (Intel Xeon), summing to 48 s.", "r²SCAN relaxation (4 atoms, 864 k-points, 5 steps): 16 s on 4 vCPUs (Intel Xeon).", "r²SCAN relaxation (4 atoms, 3,888 k-points, 5 steps): 6 s on 16 vCPUs (AMD EPYC).", "r²SCAN single point with band energies (4 atoms, 864 k-points, bands at 336 k-points): 28 s on 4 vCPUs (Intel Xeon).", "Together these used 8.5 vCPU-minutes."]}}